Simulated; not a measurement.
{"formula": "Sr3CoTi2O9", "space_group": "P-3m1", "property": "electric field gradients and quadrupole couplings", "method": {"name": "r²SCAN+U (U = 2.3 eV on Co and 1.4 eV on Ti)", "program": "dft", "known_error": "In our tests on 74 crystals, none a known magnet or with a U, 83 quadrupole couplings lay typically 10% from the measured ones, but small ones can be far off, and in four salts with nearly degenerate d orbitals Fe's Mössbauer splittings were mostly 1.6 to 3 times too large."}, "notes": ["The gradients are for atoms at rest. Vzz is the tensor's principal value of largest size. A coupling is the size of eQVzz/h, for the isotope's tabulated quadrupole moment Q (Stone, IAEA, INDC(NDS)-0833, 2021). A site's number counts its element's sites in the structure's order.", "The gradients are those of the magnetic state, whose order, uneven filling of the orbitals or slight distortion can give a site a gradient or an asymmetry that the structure's symmetry forbids. Where it makes a site's atoms differ, the largest is given. An NQR line leaves out the hyperfine field of that order, which would split it.", "The remaining notes are on the crystal's structure and ground state.", "In our tests on oxides, the gap in r²SCAN with a U missed measured ones by 0.5 eV on average, and was about as often too wide as too narrow.", "r²SCAN+U can choose the wrong magnetic order, or give one to a crystal that really has none."], "caution": "Some of these results are doubtful; see the notes after them.", "structure": {"cell": {"a": 5.451, "c": 6.68}, "sites": [["Sr", "1a", 0, 0, 0], ["Sr", "2d", "1/3", "2/3", 0.3374], ["Co", "1b", 0, 0, 0.5], ["Ti", "2d", "1/3", "2/3", 0.829], ["O", "3e", 0.5, 0, 0], ["O", "6i", 0.1631, 0.8369, 0.6624]], "relaxed_in": "r²SCAN+U (U = 2.3 eV on Co and 1.4 eV on Ti)", "starting_structure": "a calculated one from the Alexandria database"}, "values": {"sites": {"Sr1": {"Vzz_1e21_V_per_m2": -0.76, "asymmetry": 0.17, "isotope": "87Sr", "quadrupole_coupling_size_MHz": 5.57, "highest_NQR_line_MHz": 0.926}, "Sr2": {"Vzz_1e21_V_per_m2": -0.4, "asymmetry": 0.83, "isotope": "87Sr", "quadrupole_coupling_size_MHz": 2.97, "highest_NQR_line_MHz": 0.466}, "Co": {"Vzz_1e21_V_per_m2": 13.6, "asymmetry": 0.06, "Vzz_axis": "at 54° to its shortest bond (to O)", "isotope": "59Co", "quadrupole_coupling_size_MHz": 138, "highest_NQR_line_MHz": 29.5}, "Ti": {"Vzz_1e21_V_per_m2": -0.122, "asymmetry": 0.18, "isotope": "49Ti", "quadrupole_coupling_size_MHz": 0.726, "highest_NQR_line_MHz": 0.155}, "O1": {"Vzz_1e21_V_per_m2": 3.11, "asymmetry": 0.03, "isotope": "17O", "quadrupole_coupling_size_MHz": 1.92, "highest_NQR_line_MHz": 0.577}, "O2": {"Vzz_1e21_V_per_m2": 9.84, "asymmetry": 0.14, "isotope": "17O", "quadrupole_coupling_size_MHz": 6.09, "highest_NQR_line_MHz": 1.82}}}, "ground_state": {"method": "r²SCAN+U", "program": "dft", "energy_above_hull_meV_per_atom": 24, "magnetic_order": "antiferromagnetic"}, "notes_on_the_results": {"notes": ["By Löwdin's projections, Co's d orbitals hold 7.03 electrons, and dxy + dx²−y² − (dxz + dyz)/2 − dz² is +0.44, with z along the axis of Vzz. These counts move charge from anions to cations, so they compare only between sites with like neighbours, and to about 0.03 electron. A positive imbalance makes Vzz more positive, but uneven p orbitals, which aren't counted, often outweigh it.", "Where the asymmetry is near 1, Vzz's sign and axis say little.", "The remaining notes are on the crystal's structure and ground state.", "The electrons with a U may settle in several states, and this is the lowest that a search found in this cell."]}, "run_times": {"this_property": ["r²SCAN+U single point with electric field gradients (30 atoms, 128 k-points, spin-polarised): 2.2 min on 16 vCPUs (AMD EPYC).", "r²SCAN+U single point (30 atoms, 128 k-points, spin-polarised): 2.0 min on 16 vCPUs (AMD EPYC).", "Together these used 68 vCPU-minutes."]}}